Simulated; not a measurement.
{"film": "silicon-rich hydrogenated amorphous silicon nitride (SiN:H) with 13% H", "guest": "Mn", "charge": "0", "method": "Plane-wave PAW DFT in our DFT code, at Γ, in fixed periodic cells with one added atom of the guest. Many starts were proposed by a learned potential, and r²SCAN found every structure here, with a cutoff of 330 eV, coarse grids and a held total spin. Energies are single points at those structures, with a free spin and the program's search for lower electronic states, in r²SCAN, r²SCAN+rVV10 and PBEsol at 570 eV, and in HSE06 and DD-PBE0 at 510 eV. (The cutoffs are smooth, and the program's warnings quote their upper ends, 10% higher.) Another method may prefer another site, spin or path than r²SCAN's. DD-PBE0 is PBE0 with 1/ε∞ of exact exchange, here 0.25. A full shell with a wide gap was tested for a magnetic state only in r²SCAN. There is no spin–orbit coupling, and no thermal or zero-point term. A cell's highest filled and lowest empty Kohn–Sham levels are given where they lie at the guest, shifted for its images, which can put them outside the gap.", "cells": "The film is modelled by 5 periodic cells, with no surface, which were chosen from 12 for a low energy and a wide gap. Each was built from chosen groups, with no dangling bond, by Wooten, Winer and Weaire's bond switching on our own rough springs, at a chosen 2.6 g/cm³, so its chemistry is assumed, and a deposited film has more defects. The learned potential PET-MAD-S 1.6 then relaxed each, with or without a brief anneal, and kept whichever of 50 or more local disturbances lowered it, and r²SCAN+rVV10 relaxed it to zero stress. This record uses 2 of them.", "check_against_measurements": "This film and charge haven't been checked. In the method's main check, which it missed, singly charged ions' barriers in SiO₂ and As₂Se₃ were about a quarter too low. Six looser comparisons were from 56% too low to 31% too high, and four disputed or doubtful measurements were missed by factors of 2 to 9.", "known_errors": "Cells' barriers scatter by a median 21% of their mean. A missed chain leaves a barrier too high, and a missed site too low. Searched twice as hard from another seed, 11 barriers under 2.8 eV moved by a mean of 7% (37% at worst). Higher ones are usually too high: 11 moved by a mean of 12% (39% at worst), mostly downwards. The RPA, at r²SCAN's structures, differed from 113 full shells' barriers by a mean of 4%, and VASP's r²SCAN from 14 barriers by 1%. In cells four times as large, 9 barriers at charge +1 moved by a mean of 1.4%, and 3 other saddles weren't found again. Real films have rarer and deeper traps, and other defects, than a few small cells do.", "film_alone": {"atoms_in_a_cell": {"Si": 52, "N": 56, "H": 16}, "density_g_per_cm3": 2.63, "r²SCAN_permittivity_at_Γ_as_a_median_of_three_cells": {"static": 7.06, "optical": 4.07}, "gap_at_Γ_eV": {"r²SCAN": 2.62, "r²SCAN+rVV10": 2.59, "PBEsol": 2.21, "HSE06": 3.29, "DD-PBE0": 4.03}, "flaws_summed_over_these_cells": {"Si with 3 bonds": 2}}, "definitions": "A cell's barrier is the highest top on the lowest chain of hops found that takes the guest from its lowest site to a site at least 10 Å away, and counts from the lowest site. The search, in r²SCAN, pulled the guest from the low sites in many directions, ran elastic bands between some of them, converged the saddles that mattered, and relaxed to both sides of each. The other methods were run only at the first site and r²SCAN's one or two highest tops, so they can miss their own highest. It's that atom's own barrier, with no field and no other defect. The charge is the whole cell's, and the barrier has no correction for its images. The film's strain energy is that of its atoms as they stand, with the guest taken away, over the untouched film. Its lasting change compares the last site with the first, each emptied and relaxed. Two of the film's atoms count as bonded up to 0.33 Å over their covalent radii's sum, unless both are Si, Ge, B or P and they share two or more N, O or C neighbours. A bond is listed as broken or made only if their distance also changes by over 0.5 Å, and a metal's contacts with metals, Si or Ge aren't listed.", "this_charge's_mean_energy_over_the_stablest_at_mid-gap_eV": {"r²SCAN": 0.0, "HSE06": 0.0}, "methods_spread_percent_of_r²SCAN's": 15, "methods_agree_on_the_cells'_order": true, "rates": {"about": "log₁₀ of the rate a second of such a move, from each method's mean barrier, with an assumed prefactor of 10¹³ a second, no field, and the film and the charge unchanged. An error of 0.2 eV is 1.5 powers of ten at 400 °C.", "100 °C": {"r²SCAN": -27.2, "r²SCAN+rVV10": -27.0, "PBEsol": -21.0, "HSE06": -26.2, "DD-PBE0": -26.4, "r²SCAN's_slowest_and_fastest_cells": [-29.3, -25.2]}, "400 °C": {"r²SCAN": -9.3, "r²SCAN+rVV10": -9.2, "PBEsol": -5.9, "HSE06": -8.7, "DD-PBE0": -8.9, "r²SCAN's_slowest_and_fastest_cells": [-10.4, -8.2]}}, "by_cell": {"cell 1": {"search": "8 paths that a learned potential proposed, 241 pulls (49 of them drawing together atoms of the film that had lost a bond) and 14 bands met 175 sites and 24 converged saddles, in 13,839 force calls, of which the last 7,537 gained little or nothing.", "r²SCAN": {"lowest_site": {"film's_bonds_changed": {"broken": {"Si–N": 2}, "made": {"Si–N": 1}}, "neighbours_Å": "H 2.01, N 2.06, H 2.17, Si 2.43, N 2.46", "cell's_moment_μB": 5.0, "guest's_Hirshfeld_moment_μB": 4.46, "highest_filled_level": {"over_the_film's_valence_edge_eV": 0.53, "share_on_the_guest": 0.19}, "lowest_empty_level": {"over_the_film's_valence_edge_eV": 2.11, "share_on_the_guest": 0.62}, "film's_strain_energy_eV": 2.58, "atoms_within_3.6_Å_of_the_guest_xyz": "H 1.77 -0.37 -0.88; N -0.71 -0.93 -1.69; H 0.86 1.72 1.02; Si -1.96 -0.24 1.42; N 0.51 -2.41 0.05; Si 1.98 -1.85 -0.70; Si -0.93 -2.51 -1.04; H 2.35 1.49 -1.29; Si -3.24 0.63 -0.26; Si -0.71 -0.38 -3.28"}, "highest_top": {"distance_from_the_lowest_site_Å": 5.5, "film's_bonds_changed_since_then": {"broken": {"Si–Si": 1, "Si–N": 3}, "made": {"Si–N": 3}}, "neighbours_Å": "N 1.92, N 2.01, Si 2.23, N 2.43, Si 2.80", "cell's_moment_μB": 5.0, "guest's_Hirshfeld_moment_μB": 4.01, "highest_filled_level": {"over_the_film's_valence_edge_eV": 0.94, "share_on_the_guest": 0.38}, "lowest_empty_level": {"over_the_film's_valence_edge_eV": 2.05, "share_on_the_guest": 0.36}, "film's_strain_energy_eV": 6.89, "atoms_within_3.6_Å_of_the_guest_xyz": "N 1.45 -0.71 -1.05; N -1.38 -0.60 1.34; Si -1.40 1.65 -0.55; N 1.40 -0.92 1.76; Si -0.23 -1.66 1.91; Si 2.33 -1.29 0.29; Si -1.88 -0.74 -1.94; Si -2.91 -0.64 0.69; N -0.90 2.19 -2.10; Si 1.86 -0.49 -2.66; N -0.25 -3.16 1.01; N -3.19 1.24 -0.10; N -1.95 -2.48 -1.71"}, "hops": [{"top_eV": 1.05, "neighbours_at_the_top_Å": "H 2.06, Si 2.48, N 2.57", "next_site_eV": 0.7, "neighbours_there_Å": "H 2.19, N 2.31, N 2.38, Si 2.44, N 2.45, N 2.60", "guest_moves_Å": 2.9, "film's_largest_move_Å": 1.6, "lesser_sites_passed": 1}, {"top_eV": 1.1, "neighbours_at_the_top_Å": "H 2.12, N 2.26, N 2.40, Si 2.45, N 2.58", "next_site_eV": 0.8, "neighbours_there_Å": "H 2.12, N 2.26, N 2.40, Si 2.45, N 2.60", "guest_moves_Å": 0.2, "film's_largest_move_Å": 1.0}, {"top_eV": 3.13, "neighbours_at_the_top_Å": "N 1.92, N 2.01, Si 2.23, N 2.43, Si 2.80", "next_site_eV": 1.18, "neighbours_there_Å": "H 1.99, N 2.02, Si 2.42, N 2.57", "guest_moves_Å": 5.3, "film's_largest_move_Å": 2.2, "lesser_sites_passed": 4}, {"top_eV": 2.45, "neighbours_at_the_top_Å": "H 2.25, N 2.53", "next_site_eV": 1.54, "neighbours_there_Å": "H 1.99, N 2.39, Si 2.46", "guest_moves_Å": 4.1, "film's_largest_move_Å": 1.7, "lesser_sites_passed": 2}], "film's_bonds_changed_at_the_end": {"broken": {"Si–N": 1}, "made": {"Si–N": 2}}, "lasting_change_in_the_film_eV": -1.54}}, "cell 2": {"search": "4 paths that a learned potential proposed, 279 pulls (59 of them drawing together atoms of the film that had lost a bond) and 13 bands met 127 sites and 17 converged saddles, in 10,958 force calls, of which the last 7,506 gained little or nothing.", "r²SCAN": {"first_site": {"film's_bonds_changed": {"broken": {"Si–Si": 1, "Si–N": 1}}, "neighbours_Å": "H 1.72, N 1.93, Si 2.18, Si 2.32, Si 2.35, Si 2.56", "cell's_moment_μB": 3.0, "guest's_Hirshfeld_moment_μB": 2.54, "highest_filled_level": {"over_the_film's_valence_edge_eV": 0.16, "share_on_the_guest": 0.33}, "lowest_empty_level": {"over_the_film's_valence_edge_eV": 1.65, "share_on_the_guest": 0.44}, "film's_strain_energy_eV": 2.81, "atoms_within_3.6_Å_of_the_guest_xyz": "H -1.33 0.08 -1.10; N 1.25 1.01 -1.06; Si 1.28 -1.61 0.72; Si -1.00 -1.34 1.60; Si -0.76 1.57 1.57; Si -2.22 -1.06 -0.47; Si 0.13 -2.17 -1.34; Si 1.80 2.13 0.11; N 0.86 2.24 1.62; Si 1.12 0.42 -2.66; H -1.60 2.37 0.63; N 0.55 -1.26 -2.76; N 0.18 -2.65 1.57; N -1.63 -2.49 -1.30"}, "highest_top": {"distance_from_the_lowest_site_Å": 9.8, "film's_bonds_changed_since_then": {"made": {"Si–Si": 1, "Si–N": 1}}, "neighbours_Å": "H 1.56, N 1.95, N 2.15, Si 2.18, N 2.50, Si 2.56", "cell's_moment_μB": 3.0, "guest's_Hirshfeld_moment_μB": 2.63, "highest_filled_level": {"over_the_film's_valence_edge_eV": 0.6, "share_on_the_guest": 0.28}, "lowest_empty_level": {"over_the_film's_valence_edge_eV": 2.02, "share_on_the_guest": 0.5}, "film's_strain_energy_eV": 2.17, "atoms_within_3.6_Å_of_the_guest_xyz": "H -0.76 1.33 0.29; N 1.34 -1.15 0.83; N -1.22 -0.60 1.66; Si -2.14 -0.41 -0.04; Si 0.36 1.98 -0.91; N -1.51 -0.59 -1.91; Si -0.17 0.38 -2.52; Si -0.04 -1.82 1.82; Si 2.07 0.38 1.55; N 0.77 1.26 2.46; Si -0.97 0.67 2.81; Si 2.17 -2.27 -0.20; H 0.88 2.99 0.65; N -1.10 2.92 -1.15; N -3.23 0.98 0.07; Si 2.01 -0.69 -2.65; N 2.03 2.44 -1.32; N -2.90 -1.97 0.09; N -0.76 -3.22 1.21; N 1.94 -2.31 -1.91"}, "hops": [{"top_eV": 1.64, "neighbours_at_the_top_Å": "H 1.92, N 2.14, Si 2.32, Si 2.36, Si 2.49", "next_site_eV": 1.39, "neighbours_there_Å": "H 1.86, N 2.12, N 2.35, Si 2.35, Si 2.42, Si 2.55", "guest_moves_Å": 2.7, "film's_largest_move_Å": 0.7, "lesser_sites_passed": 1}, {"top_eV": 1.4, "top_is": "the highest point of a pull or a band, as no saddle converged", "neighbours_at_the_top_Å": "N 2.07, H 2.16, H 2.17, H 2.18, Si 2.78", "next_site_eV": 1.34, "neighbours_there_Å": "N 2.09, Si 2.36, N 2.43", "guest_moves_Å": 1.4, "film's_largest_move_Å": 0.5}, {"top_eV": 2.44, "neighbours_at_the_top_Å": "H 1.78, N 2.30, N 2.40, Si 2.62", "next_site_eV": 1.69, "neighbours_there_Å": "H 1.82, H 1.82, N 2.11, N 2.22", "guest_moves_Å": 4.7, "film's_largest_move_Å": 0.5, "lesser_sites_passed": 1}, {"top_eV": 2.29, "top_is": "the highest point of a pull or a band, as no saddle converged", "neighbours_at_the_top_Å": "H 1.96, N 2.11, N 2.21, Si 2.34, N 2.41, Si 2.49, Si 2.61", "next_site_eV": 1.55, "neighbours_there_Å": "H 1.85, H 2.09, N 2.11, N 2.13, Si 2.45", "guest_moves_Å": 0.3, "film's_largest_move_Å": 0.3}, {"top_eV": 2.33, "neighbours_at_the_top_Å": "N 1.93, N 2.30, Si 2.62", "next_site_eV": 1.87, "neighbours_there_Å": "N 1.85, N 2.09, Si 2.29", "guest_moves_Å": 1.8, "film's_largest_move_Å": 0.8}, {"top_eV": 2.83, "neighbours_at_the_top_Å": "H 1.56, N 1.95, N 2.15, Si 2.18, N 2.50, Si 2.56", "next_site_eV": 1.74, "neighbours_there_Å": "H 1.51, N 2.01, N 2.03, N 2.23, Si 2.41", "guest_moves_Å": 2.4, "film's_largest_move_Å": 1.4, "lesser_sites_passed": 1}], "film's_bonds_changed_at_the_end": {"broken": {"Si–N": 2}, "made": {"Si–Si": 1, "Si–N": 2}}, "lasting_change_in_the_film_eV": 1.1}}}, "doubts": ["Some of these results are doubtful; see the notes after them."], "notes_on_the_results": {"doubts": ["In cell 2 the guest leaves the film damaged, so a lower way probably exists, which may be a collective one."]}, "run_times": ["further relaxations at one charge, in r²SCAN at the searches' cutoff, in our DFT code, 2 runs (125 atoms): 151 to 246 s each on one H100.", "a stretch of the search for hops, in r²SCAN at the searches' cutoff, in our DFT code, 4 runs (125 atoms): 731 to 1,540 s each on one H100.", "searches for saddles and their ends with a learned potential, and not DFT, 4 runs (125 atoms): 544 to 694 s each on one shared H100.", "saddles from proposed paths, in r²SCAN at the searches' cutoff, in our DFT code, 2 runs (125 atoms): 155 to 414 s each on one H100.", "bands that could complete a lower chain, in r²SCAN at the searches' cutoff, in our DFT code, 2 runs (125 atoms): 58 to 100 s each on one H100.", "single points in r²SCAN, with the search for lower states, in our DFT code, 8 runs (124 to 125 atoms): 46 to 789 s each on 8 vCPUs (AMD EPYC 9755).", "single points in r²SCAN, then r²SCAN+rVV10, then PBEsol, with the search for lower states, in our DFT code, 4 runs (125 atoms): 225 to 356 s each on 8 vCPUs (AMD EPYC 9755).", "single points in HSE06, then DD-PBE0, with the search for lower states, in our DFT code, 4 runs (125 atoms): 26 to 35 s each on one H100.", "relaxations of the film with the guest taken out, in r²SCAN at the searches' cutoff, in our DFT code, 2 runs (124 atoms): 168 to 212 s each on 4 vCPUs (AMD EPYC 9755)."]}